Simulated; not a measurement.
{"formula": "Mn5V4O12", "space_group": "C2/c", "property": "relaxed structure and formation energy", "method": {"name": "r²SCAN+U (U = 1.7 eV on Mn and 1 eV on V)", "program": "dft", "known_error": "On oxides and halides with a U in our tests, it missed measured formation enthalpies by 0.03 eV per atom and volumes by 1% on average. Its competing phases and elements may have used any of our builds. Put on one zero, their energies agreed within 0.13 meV per atom in nine of ten, but about one magnetic run in fifty ended in another state."}, "notes": ["A learned potential took the relaxation's first steps, and DFT finished it. No distortion of lower symmetry was looked for, except any that an order of spins or orbitals brings, so the crystal may be unstable against one.", "The hull is built from a list of measured and predicted phases of these elements, in the same method. Most of those were relaxed by a learned potential and then loosely by DFT, which in a few left the potential's cell as it was.", "The energies of the metals with a U, and of O₂, F₂ and Cl₂, each have a shift that is fitted to measured formation enthalpies.", "A label such as Mn1 counts that element's sites, in the structure's order.", "The formation energy is relative to Mn's fitted energy, V's fitted energy and O₂'s fitted energy.", "Our list of phases has no other structure of this formula, so none was compared.", "The relaxed crystal is itself among the listed phases, one from the Materials Project.", "In our tests on oxides, the gap in r²SCAN with a U missed measured ones by 0.5 eV on average, and was about as often too wide as too narrow.", "r²SCAN+U can choose the wrong magnetic order, or give one to a crystal that really has none."], "caution": "Some of these results are doubtful; see the notes after them.", "values": {"formation_energy_eV_per_atom": -2.291, "energy_above_hull_meV_per_atom": 10, "band_gap_eV": 0.66, "gap_is_direct": false, "least_direct_gap_eV": 0.67, "density_g_per_cm3": 4.76, "volume_Å3_per_atom": 11.14, "magnetic_order": "ferrimagnetic", "kind_of_order_is_decided_in_this_method": true, "net_moment_μB_per_formula_unit": 3.0, "dimensions_of_bonding": 3, "is_polar": false, "nearest_neighbours_Å": {"Mn–O": 1.94, "V–O": 1.98}, "neighbours": {"Mn1 and Mn3": "4 O at 2.01 to 2.07 Å [MnO₄ tetrahedron, angles 105 to 114°]", "Mn2": "6 O (4 at 1.94 to 1.97 and 2 at 2.21 to 2.25 Å) [MnO₆ octahedron, uneven bonds, angles 81 to 99°]", "V1, V2 and V3": "6 O at 1.98 to 2.10 Å [VO₆ octahedron, angles 81 to 99°]", "O1": "3 V (1 at 2.01, 1 at 2.02 and 1 at 2.07 Å) and 1 Mn at 2.04 Å", "O2": "3 Mn (2 at 1.97 and 1 at 2.07 Å) and 1 V at 2.08 Å", "O3, O4, O5 and O6": "2 Mn at 1.94 to 2.25 Å and 2 V at 1.98 to 2.10 Å"}, "shortest_distances_of_other_pairs_Å": {"Mn–Mn": 2.94, "Mn–V": 2.97, "V–V": 2.98}, "lowest_mixture_of_other_formulas": [{"formula": "MnV2O4", "space_group": "I4_1/a", "share_of_atoms": 0.556, "formation_energy_eV_per_atom": -2.418, "structure_is_from": "the Materials Project"}, {"formula": "Mn5VO8", "space_group": "C2/m", "share_of_atoms": 0.444, "formation_energy_eV_per_atom": -2.155, "structure_is_from": "the Materials Project"}], "energy_above_that_mixture_meV_per_atom": 10}, "structure": {"cell": {"a": 8.459, "b": 8.835, "c": 13.245, "beta": 109.04}, "sites": [["Mn", "4e", 0, 0.8827, 0.25], ["Mn", "8f", 0.1649, 0.497, 0.3337], ["Mn", "8f", 0.1625, 0.3801, 0.583], ["V", "4a", 0, 0, 0], ["V", "4c", 0.25, 0.25, 0], ["V", "8f", 0.0842, 0.2457, 0.1666], ["O", "8f", 0.0088, 0.2277, 0.0056], ["O", "8f", 0.0726, 0.4796, 0.1774], ["O", "8f", 0.1011, 0.0133, 0.1587], ["O", "8f", 0.1478, 0.2475, 0.325], ["O", "8f", 0.1872, 0.2492, 0.8424], ["O", "8f", 0.2529, 0.0201, 0.012]], "relaxed_in": "r²SCAN+U (U = 1.7 eV on Mn and 1 eV on V)", "before_relaxation": {"source": "a calculated one from the Materials Project", "space_group": "C2/c", "cell": {"a": 8.568, "b": 8.643, "c": 13.244, "beta": 108.16}, "sites": [["Mn", "4e", 0, 0.872, 0.25], ["Mn", "8f", 0.1658, 0.4928, 0.3334], ["Mn", "8f", 0.1666, 0.38, 0.5849], ["V", "4a", 0, 0, 0], ["V", "4c", 0.25, 0.25, 0], ["V", "8f", 0.082, 0.2433, 0.1633], ["O", "8f", 0.0152, 0.2379, 0.0021], ["O", "8f", 0.0746, 0.4704, 0.1696], ["O", "8f", 0.0893, 0.0125, 0.1583], ["O", "8f", 0.1463, 0.2455, 0.3224], ["O", "8f", 0.1828, 0.2589, 0.8441], ["O", "8f", 0.2354, 0.0147, 0.0041]]}}, "notes_on_the_results": {"notes": ["Through their 4 O, Mn1 and Mn3 each share corners with 4 Mn (Mn–O–Mn 118 to 123°) and 8 V. Through its 6 O, Mn2 shares edges with 1 Mn and 5 V, and corners with 6 Mn (Mn–O–Mn 118 to 123°). Through their 6 O, V1 and V2 each share edges with 2 Mn and 4 V, and corners with 6 Mn. Through its 6 O, V3 shares edges with 3 Mn and 3 V, and corners with 6 Mn.", "Occupations of the d shells' natural orbitals, out of 1 for each spin, with U = 1.7 eV on Mn and 1 eV on V: Mn1, majority 1.00, 0.99 × 2, 0.98 × 2 and minority 0.08 × 2, 0.07, 0.04, 0.03; Mn2, majority 1.00 × 3, 0.98, 0.50 and minority 0.24, 0.15, 0.08, 0.07, 0.06; Mn3, majority 1.00, 0.99 × 3, 0.98 and minority 0.08 × 2, 0.07, 0.04, 0.03; V1, majority 0.99, 0.98, 0.29, 0.22, 0.14 and minority 0.23, 0.20, 0.10, 0.07 × 2. Other sites are left out.", "The electrons with a U may settle in several states, and this is the lowest that a search found in this cell.", "The band gap is indirect, from a point near k = (0.81, 0, −0.74) to a point near k = (0, 0.71, 0). At their nearest, the two edges' k-points lie 0.26 Å⁻¹ apart. Both edges of the gap belong to the minority spin. The least direct gap within one spin lies at a point near k = (0.07, 0.96, −0.26). Here k is in the reciprocal axes of the conventional cell."]}, "run_times": {"relaxation_and_ground_state": ["The learned potential PET-OMat, first guess at the structure, which DFT may not use (42 atoms): 17 s on 4 vCPUs (AMD EPYC).", "r²SCAN+U single point, 2 runs (42 atoms, 24 k-points, spin-polarised): 99 s to 3.0 min each on 4 vCPUs.", "r²SCAN+U single point, 2 runs (42 atoms, spin-polarised): 6 s (144 k-points) and 8 s (108 k-points) on one H100 GPU.", "r²SCAN+U single point, 3 runs (42 atoms, 108 k-points, spin-polarised): 69 s to 2.5 min each on 16 vCPUs, summing to 5.5 min.", "r²SCAN+U search for the lowest filling of the orbitals (42 atoms, 9 k-points, spin-polarised, light settings): 77 s on one H100 GPU.", "r²SCAN+U search for the lowest filling of the orbitals (42 atoms, 9 k-points, spin-polarised, light settings): 1.8 min on 4 vCPUs (Intel Xeon).", "r²SCAN+U relaxation, 8 runs (42 atoms, spin-polarised): from 59 s to 4.0 min (both of those: 48 k-points, 8 steps) on 16 vCPUs, summing to 15 min.", "r²SCAN+U single point, 87 runs (spin-polarised): from 9 s (42 atoms, 18 k-points, light settings) to 3.4 min (42 atoms, 48 k-points, light settings) on 16 vCPUs, summing to 99 min.", "r²SCAN+U relaxation (42 atoms, 48 k-points, spin-polarised, 7 steps): 47 s on 16 vCPUs (AMD EPYC).", "r²SCAN+U single point with band energies, 2 runs (42 atoms, 108 k-points, spin-polarised): 42 s (bands at 26 k-points) and 1.7 min (bands at 106 k-points) on 16 vCPUs (AMD EPYC).", "Together these used 33 vCPU-hours and 91 s of an H100."]}}